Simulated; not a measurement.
{"formula": "BaMg2Zn", "space_group": "R3m", "property": "plasma frequency and Fermi velocity", "method": {"name": "r²SCAN", "program": "The DFT code and BoltzTraP2 26.3.1", "known_error": "In our tests on 28 metals, its plasma frequencies missed the measured ones by 13% in the median and were mostly too high, most of all in the magnets Fe and FeSn, at 1.7 and 2.6 times the measured."}, "notes": ["BoltzTraP2 interpolated the bands from 512 irreducible k-points. The sums over the Fermi surface are at 300 K, without spin–orbit coupling. The plasma frequency is Drude's, unscreened. All electrons are taken to have one mean free path λ, which isn't calculated. Correlations that make electrons heavier are left out.", "These are the figures of the magnetic order that is given, and can change much with that order."], "caution": "The crystal's structure or ground state is in some doubt; see the notes after the results.", "values": {"plasma_frequency_eV": 3.65, "rms_fermi_velocity_1e5_m_per_s": 5.12, "resistivity_times_mean_free_path_1e-16_ohm_m2": 22.0, "lowest_plasma_frequency_eV": 2.44, "highest_plasma_frequency_eV": 4.13, "resistivity_times_mean_free_path_along_best_axis_1e-16_ohm_m2": 18.9, "resistivity_times_mean_free_path_along_worst_axis_1e-16_ohm_m2": 32.6, "spin_polarisation_of_current_percent": 30}, "structure": {"cell": {"a": 4.832, "c": 18.59}, "sites": [["Ba", "3a", 0, 0, 0], ["Mg", "3a", 0, 0, 0.1943], ["Mg", "3a", 0, 0, 0.4791], ["Zn", "3a", 0, 0, 0.8094]], "relaxed_in": "r²SCAN", "starting_structure": "a calculated one from the Alexandria database"}, "ground_state": {"method": "r²SCAN", "program": "dft", "energy_above_hull_meV_per_atom": 64, "magnetic_order": "ferromagnetic", "kind_of_order_is_decided_in_this_method": false}, "notes_on_the_results": {"notes": ["The plasma frequency is 4.13 eV in the ab plane and 2.44 along c, with a root mean square of 3.65.", "The resistivity times λ is 18.9 × 10⁻¹⁶ Ω m² in the ab plane and 32.6 along c, with a harmonic mean of 22.0.", "The mean plasma frequency is 2.94 eV for the majority spin and 2.17 eV for the minority spin, which add in squares. In these sums the two spins have 0.47 and 0.14 states per eV and atom, with root-mean-square velocities of 4.68 and 6.44 × 10⁵ m/s. With one relaxation time, the current's spin polarisation is 30%, in favour of the majority spin.", "The remaining notes are on the crystal's structure and ground state.", "Another structure of this formula, one from OQMD in space group Cmcm, lies 59 meV per atom below the crystal.", "The magnetic order is undecided, since no order with opposed spins was tried. DFT often gives a metal weak moments that the real one lacks, so this one's may not be real."]}, "run_times": {"this_property": ["r²SCAN single point with band energies, 5 runs (4 atoms, 1,936 k-points, spin-polarised): from 29 s (bands at 72 k-points) to 52 s (bands at 320 k-points) on 16 vCPUs (Intel Xeon), summing to 3.4 min.", "BoltzTraP2, band interpolation and Boltzmann transport, 3 runs (4 atoms, 7 bands): from 11 s (196 irreducible k-points) to 15 s (512 irreducible k-points) on 4 vCPUs (AMD EPYC), summing to 39 s.", "Together these used 56 vCPU-minutes."]}}